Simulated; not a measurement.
{"material": "amorphous SiO₂/largely crystalline HfO₂ with an oxide layer of 75% Eu and 25% La", "family": "dipole layers between amorphous silica and largely crystalline hafnia", "design": {"dopant": "Eu", "codopant": "La", "share": 25}, "added_cations_1e14_per_cm2": {"Eu": 5.44, "La": 1.81}, "method": "Learned potentials made this structure. NEP89 quenched the two films, and PET-MAD relaxed them, and then, with every mass set to 25 u, melted the middle of the stack at 5000 K, held it at 3200 K for 4.5 ps, cooled it to 1400 K in 9 ps and then to 100 K, and relaxed it. r²SCAN in VASP at 420 eV (PAW, Γ point, dipole correction) then relaxed it for up to 12 steps, towards 0.12 eV/Å. Atoms tagged 0 stayed where the potentials put them, and those tagged 2 moved as one body. A threshold shift is the vacuum step of a blank, which is the same stack with a layer of HfO₂, less this stack's. The learned potential is poor for open 4f shells, so it melted Y in place of Eu, and only the DFT relaxation tells the two apart. There Eu is trivalent, with its 4f electrons held in the core, so their levels are left out of the gap. Our DFT code has no PAW file of Eu, Gd or Yb with 4f in the core, so VASP calculated these cells. The undoped ones are our DFT code's.", "check_against_measurements": "This method missed its check: for six elements, differences between mean shifts were 0.32 V off, where 0.25 was allowed and predicting no change gives 0.44. That supports a large change's direction, and not its size. The other quantities are unchecked. No measured shift was compared for Eu.", "limits": "There is no silicon channel, gate metal or fixed charge, and the layer was put at the interface by hand. The potentials have no explicit long-range electrostatics. PET-MAD's energies favour large dipoles more than r²SCAN's do, so it probably exaggerates differences between layers. The slab's free faces can set its gap. The melt's height is fixed by an assumed volume for each oxide, which the added thickness mostly repeats.", "note": "This is one small glass. Its step scatters from glass to glass by 0.6 to 1.2 V, depending on the layer, so only the mean of many is a prediction. A state's shares are of its weight inside VASP's PAW spheres, and another division would give other shares.", "zero_of_the_shifts": "The blank only adds HfO₂ to HfO₂, which should shift nothing, yet its vacuum step lies 0.26 ± 0.05 V from that of the stack with no layer, for an unknown cause. So the zero of these shifts is unsure by about that much, and those from the blank were mostly more negative than the measured ones.", "threshold_shift_of_all_cells_V": {"mean": -0.453, "standard_error": 0.068, "cells": 128, "mean_from_the_stack_with_no_layer": -0.188}, "r2SCAN": {"vacuum_step_hafnia_less_silica_eV": -0.578, "slab_gap_eV": 4.322, "highest_filled_state_shares": {"O": 0.86, "Si": 0.0, "Hf": 0.0, "La": 0.06, "Eu": 0.08}, "lowest_empty_state_shares": {"O": 0.15, "Si": 0.0, "Hf": 0.85, "La": 0.0, "Eu": 0.0}, "threshold_shift_V": -1.318, "largest_force_left_eV_per_angstrom": 0.296, "dopants": {"Eu": {"effective_coordination_number": 5.38, "oxygen_bond_angstrom": 2.299, "share_of_its_oxygens_on_Si": 0.55, "share_of_its_oxygens_on_Hf": 0.45}, "La": {"effective_coordination_number": 4.97, "oxygen_bond_angstrom": 2.356, "share_of_its_oxygens_on_Si": 0.67, "share_of_its_oxygens_on_Hf": 0.33}}, "Si_O_Si_bridges": 40, "oxygens_on_one_Si": 16, "O_O_bonds": 0}, "structure_from_the_learned_potentials": {"cell_angstrom": [10.5, 10.5, 29.0], "elements": "O O O O Si Si O Si Si Si Si O O Si O O O O Si O O O Si O O O Si Si O Si Si Si Si O O O O Si O O O Si O Si O O O O Si O O O O O O Si Si O Si O O O O O Si O O O O Si O O Hf O O O O O O O O O O O O O O Hf O Hf O Hf O O Hf O O O O O Hf Hf O Hf O O O O O Hf O Hf Hf Hf O Hf O Hf O Hf O O O O O O Hf Hf Hf O Hf O O O Hf Hf Hf O O O O Hf Hf O La O O La O O O O Eu O Eu O O Eu Eu O Eu O O Eu", "tags": "11100110101111110100100100100100010101110111101110000011010011101010010111211112112221122211221212112121222222211222121212121112221211212112111211111111111111111111", "positions_angstrom": [[1.69, 2.739, 9.704], [1.81, 5.948, 13.685], [9.827, 5.799, 12.635], [1.158, 9.436, 7.144], [10.282, 9.322, 7.951], [4.539, 7.652, 16.853], [0.546, 3.654, 13.48], [3.871, 9.848, 6.459], [2.173, 1.686, 10.825], [7.702, 5.45, 6.41], [4.106, 0.103, 9.312], [4.612, 7.504, 10.843], [1.429, 4.938, 11.195], [0.752, 5.052, 12.712], [4.912, 9.343, 12.714], [3.112, 2.494, 11.868], [6.388, 6.367, 6.211], [9.234, 10.242, 11.926], [8.786, 3.986, 8.803], [4.925, 8.612, 6.289], [10.251, 4.489, 9.214], [4.45, 1.598, 8.78], [5.206, 7.167, 6.972], [7.088, 8.541, 11.59], [5.641, 7.363, 8.537], [8.546, 9.056, 5.371], [5.541, 8.843, 11.317], [4.771, 2.083, 7.267], [7.656, 3.997, 5.676], [1.292, 4.324, 9.696], [1.164, 9.407, 5.533], [3.706, 4.853, 7.867], [9.131, 0.048, 5.774], [4.688, 5.066, 9.174], [3.899, 6.18, 6.931], [7.937, 3.508, 10.146], [9.299, 10.493, 7.403], [6.112, 5.553, 12.443], [5.837, 2.546, 11.752], [5.674, 8.119, 17.98], [9.624, 7.906, 7.49], [0.182, 10.026, 11.136], [0.842, 0.996, 11.46], [7.373, 3.143, 11.64], [5.327, 9.907, 10.074], [0.422, 7.996, 5.124], [2.9, 0.328, 10.352], [6.207, 6.71, 13.494], [5.338, 6.422, 9.834], [3.931, 3.467, 7.035], [6.352, 2.299, 7.135], [4.395, 0.877, 6.224], [0.125, 0.099, 5.067], [2.744, 9.601, 5.274], [7.65, 0.317, 14.083], [8.844, 0.822, 13.116], [9.46, 7.758, 5.854], [0.719, 8.705, 11.866], [7.792, 2.586, 6.481], [8.871, 6.288, 5.634], [5.032, 6.138, 16.689], [6.481, 5.849, 10.851], [7.309, 4.401, 12.748], [8.246, 1.367, 5.491], [4.488, 3.099, 12.562], [8.867, 2.793, 7.692], [8.454, 2.178, 12.327], [2.251, 5.004, 8.566], [7.91, 5.144, 8.016], [1.356, 6.276, 15.261], [3.472, 9.816, 8.046], [10.452, 9.63, 9.55], [1.988, 2.596, 18.395], [1.226, 7.891, 15.387], [1.441, 9.477, 23.93], [5.688, 9.481, 20.055], [4.501, 8.503, 15.512], [0.038, 10.191, 16.761], [8.372, 4.126, 18.381], [6.684, 5.979, 23.933], [3.06, 6.148, 20.191], [2.718, 0.57, 18.309], [1.756, 7.727, 22.113], [9.499, 9.482, 23.88], [9.496, 5.986, 23.888], [8.382, 9.479, 20.247], [0.711, 4.272, 18.287], [5.536, 0.73, 23.502], [4.286, 4.237, 21.92], [8.128, 5.983, 22.411], [3.18, 9.415, 20.279], [4.469, 7.816, 19.843], [4.286, 0.73, 21.915], [7.012, 4.232, 22.117], [7.091, 9.569, 18.496], [7.011, 0.731, 22.117], [5.568, 6.009, 19.788], [4.242, 5.989, 23.878], [8.44, 5.998, 20.252], [0.418, 5.992, 20.032], [5.54, 4.231, 23.505], [4.386, 0.644, 19.757], [7.01, 7.731, 22.12], [4.661, 4.194, 19.821], [1.759, 0.73, 22.113], [9.538, 0.731, 21.927], [9.498, 2.481, 23.882], [6.685, 9.481, 23.933], [1.757, 4.233, 22.108], [2.874, 9.479, 22.397], [4.243, 9.482, 23.87], [9.666, 0.685, 19.882], [1.485, 9.437, 17.862], [0.294, 0.729, 23.508], [9.537, 4.233, 21.928], [5.536, 7.73, 23.506], [2.258, 2.604, 16.402], [0.294, 4.23, 23.509], [9.987, 1.103, 14.261], [0.291, 7.728, 23.511], [8.454, 0.758, 18.229], [1.44, 5.976, 23.931], [0.403, 9.601, 19.535], [1.441, 2.483, 23.924], [7.545, 9.559, 16.408], [3.164, 2.443, 20.181], [7.128, 2.458, 18.56], [2.877, 5.981, 22.4], [8.126, 9.481, 22.409], [4.243, 2.482, 23.869], [9.749, 4.247, 19.777], [6.685, 2.481, 23.929], [7.894, 5.945, 16.039], [5.838, 0.751, 18.222], [8.128, 2.481, 22.408], [9.7, 7.632, 19.788], [2.875, 2.482, 22.395], [5.718, 2.47, 20.077], [8.397, 2.426, 20.286], [9.539, 7.728, 21.927], [0.56, 7.536, 18.056], [1.85, 5.933, 18.526], [8.775, 0.629, 15.965], [4.286, 7.729, 21.917], [4.192, 4.097, 16.112], [8.153, 2.501, 16.129], [8.375, 7.805, 18.257], [2.731, 8.629, 13.471], [0.383, 2.22, 19.6], [2.378, 5.699, 16.365], [2.356, 0.048, 14.072], [4.683, 4.731, 12.46], [6.489, 8.802, 14.296], [10.393, 5.668, 15.55], [7.022, 5.897, 18.042], [3.249, 4.257, 18.375], [4.147, 2.789, 14.104], [9.388, 7.654, 16.166], [9.052, 7.8, 12.264], [8.664, 8.228, 14.23], [8.762, 4.399, 14.894], [5.792, 3.878, 17.959], [3.228, 7.84, 17.93], [1.754, 1.973, 14.359]]}, "structure_after_r2SCAN": {"cell_angstrom": [10.5, 10.5, 29.0], "elements": "O O O O Si Si O Si Si Si Si O O Si O O O O Si O O O Si O O O Si Si O Si Si Si Si O O O O Si O O O Si O Si O O O O Si O O O O O O Si Si O Si O O O O O Si O O O O Si O O Hf O O O O O O O O O O O O O O Hf O Hf O Hf O O Hf O O O O O Hf Hf O Hf O O O O O Hf O Hf Hf Hf O Hf O Hf O Hf O O O O O O Hf Hf Hf O Hf O O O Hf Hf Hf O O O O Hf Hf O La O O La O O O O Eu O Eu O O Eu Eu O Eu O O Eu", "tags": "11100110101111110100100100100100010101110111101110000011010011101010010111211112112221122211221212112121222222211222121212121112221211212112111211111111111111111111", "positions_angstrom": [[1.588, 2.651, 9.556], [1.759, 5.724, 13.538], [9.786, 5.644, 12.399], [1.158, 9.436, 7.144], [10.282, 9.322, 7.951], [4.406, 7.336, 16.606], [0.414, 3.464, 13.285], [3.871, 9.848, 6.459], [2.093, 1.63, 10.699], [7.702, 5.45, 6.41], [4.092, 0.105, 9.294], [4.522, 7.454, 10.777], [1.466, 4.795, 11.117], [0.679, 4.875, 12.565], [4.748, 9.316, 12.607], [3.06, 2.438, 11.704], [6.388, 6.367, 6.211], [9.213, 10.156, 11.846], [8.786, 3.986, 8.803], [4.925, 8.612, 6.289], [10.243, 4.519, 9.165], [4.45, 1.598, 8.78], [5.206, 7.167, 6.972], [6.96, 8.488, 11.533], [5.641, 7.363, 8.537], [8.546, 9.056, 5.371], [5.427, 8.81, 11.248], [4.771, 2.083, 7.267], [7.656, 3.997, 5.676], [1.275, 4.259, 9.615], [1.164, 9.407, 5.533], [3.706, 4.853, 7.867], [9.131, 0.048, 5.774], [4.706, 5.038, 9.147], [3.899, 6.18, 6.931], [7.951, 3.474, 10.116], [9.299, 10.493, 7.403], [6.044, 5.42, 12.376], [5.812, 2.407, 11.567], [5.556, 7.768, 17.729], [9.624, 7.906, 7.49], [0.18, 9.954, 11.113], [0.805, 0.948, 11.419], [7.333, 3.031, 11.554], [5.305, 9.892, 10.026], [0.422, 7.996, 5.124], [2.83, 0.272, 10.268], [6.043, 6.573, 13.416], [5.326, 6.398, 9.811], [3.931, 3.467, 7.035], [6.352, 2.299, 7.135], [4.395, 0.877, 6.224], [0.125, 0.099, 5.067], [2.744, 9.601, 5.274], [7.565, 0.167, 13.952], [8.77, 0.699, 13.034], [9.46, 7.758, 5.854], [0.702, 8.584, 11.746], [7.792, 2.586, 6.481], [8.871, 6.288, 5.634], [4.924, 5.842, 16.354], [6.469, 5.814, 10.816], [7.224, 4.262, 12.676], [8.246, 1.367, 5.491], [4.471, 2.938, 12.393], [8.867, 2.793, 7.692], [8.395, 2.077, 12.274], [2.251, 5.004, 8.566], [7.91, 5.144, 8.016], [1.299, 6.008, 15.113], [3.472, 9.816, 8.046], [10.439, 9.612, 9.528], [1.846, 2.241, 18.147], [1.207, 7.618, 15.278], [1.255, 9.111, 23.618], [5.511, 9.124, 19.794], [4.335, 8.266, 15.32], [-0.079, 9.852, 16.602], [8.256, 3.76, 18.086], [6.498, 5.613, 23.621], [2.871, 5.812, 19.929], [2.59, 0.228, 18.042], [1.57, 7.361, 21.802], [9.313, 9.116, 23.569], [9.309, 5.62, 23.576], [8.21, 9.132, 19.981], [0.571, 3.9, 18.031], [5.35, 0.363, 23.19], [4.1, 3.87, 21.608], [7.942, 5.616, 22.099], [2.992, 9.041, 19.962], [4.304, 7.451, 19.567], [4.1, 0.363, 21.603], [6.826, 3.865, 21.806], [6.938, 9.212, 18.276], [6.824, 0.364, 21.805], [5.363, 5.645, 19.521], [4.056, 5.623, 23.566], [8.273, 5.636, 19.952], [0.238, 5.606, 19.767], [5.354, 3.865, 23.193], [4.246, 0.287, 19.467], [6.824, 7.365, 21.808], [4.52, 3.806, 19.558], [1.573, 0.363, 21.801], [9.352, 0.365, 21.615], [9.312, 2.114, 23.57], [6.499, 9.115, 23.621], [1.57, 3.867, 21.796], [2.688, 9.112, 22.085], [4.057, 9.116, 23.558], [9.524, 0.314, 19.612], [1.388, 9.068, 17.675], [0.107, 0.363, 23.196], [9.351, 3.867, 21.616], [5.35, 7.364, 23.194], [2.163, 2.288, 16.177], [0.108, 3.864, 23.197], [9.869, 1.013, 14.208], [0.105, 7.362, 23.2], [8.308, 0.373, 17.992], [1.254, 5.61, 23.62], [0.237, 9.232, 19.307], [1.255, 2.117, 23.612], [7.438, 9.234, 16.199], [3.005, 2.076, 19.906], [7.008, 2.099, 18.244], [2.69, 5.614, 22.088], [7.94, 9.115, 22.097], [4.057, 2.115, 23.557], [9.592, 3.873, 19.495], [6.498, 2.114, 23.617], [7.81, 5.605, 15.746], [5.706, 0.376, 17.957], [7.942, 2.114, 22.096], [9.57, 7.272, 19.525], [2.689, 2.116, 22.083], [5.554, 2.086, 19.775], [8.234, 2.063, 19.985], [9.352, 7.362, 21.615], [0.456, 7.187, 17.858], [1.692, 5.557, 18.296], [8.669, 0.302, 15.845], [4.099, 7.363, 21.605], [4.094, 3.775, 15.918], [7.904, 2.111, 16.083], [8.258, 7.493, 18.015], [2.671, 8.318, 13.339], [0.219, 1.842, 19.294], [2.282, 5.359, 16.194], [2.045, -0.282, 13.812], [4.637, 4.57, 12.324], [6.379, 8.67, 14.146], [10.338, 5.39, 15.344], [6.892, 5.572, 17.79], [3.098, 3.895, 18.151], [4.201, 2.502, 13.91], [9.288, 7.376, 15.926], [8.983, 7.642, 11.987], [8.623, 8.095, 13.983], [8.749, 3.976, 14.742], [5.653, 3.525, 17.701], [3.11, 7.483, 17.689], [1.712, 1.738, 14.097]]}, "run_times": ["melt and quench of 2 cells with the learned potential PET-MAD, 64 runs (164 atoms): 1,841 to 7,386 s each on 4 vCPUs (AMD EPYC, Intel Xeon).", "r²SCAN relaxation in VASP, 128 runs (164 atoms): 1,684 to 7,032 s each on 16 vCPUs (AMD EPYC, Intel Xeon).", "HSE06 single point in VASP, 4 runs (164 atoms): 1,469 to 5,395 s each on 16 vCPUs (AMD EPYC, Intel Xeon)."]}